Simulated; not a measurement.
{"formula": "Lu2Ge2O7", "space_group": "Fd-3m", "property": "Seebeck coefficient against doping and temperature", "of": {"carriers": "holes"}, "method": {"name": "Boltzmann equation at a constant relaxation time, on r²SCAN's bands with spin–orbit coupling", "program": "The DFT code and BoltzTraP2 26.3.1", "known_error": "In our only tests with gaps over 1 eV in r²SCAN, on three oxides and TiCoSb, whose gaps reach 2.2 eV, it fell short of all 14 measured coefficients, typically by a third."}, "notes": ["r²SCAN puts lutetium's filled 4f level too high, which may make the holes too heavy. In our tests on 66 wide-gap oxides of Lu, their conductivity mass in r²SCAN was typically 1.5 times that on HSE06's bands, and in 20 it was over twice that.", "BoltzTraP2 interpolated the bands from 87 k-points that symmetry leaves distinct, and misses further points near the edges by about 2 meV.", "Each mass is that of one parabolic band with as many holes and the same conductivity or Seebeck coefficient.", "While one sign of carrier conducts, the coefficient depends on how the relaxation time changes with energy, and not on its length. The second set of values has scattering in proportion to the density of states, which in doped crystals missed measurements by more, nearly always falling short, and sometimes had the wrong sign.", "Doping only moves the Fermi level in the static crystal's bands, which is crude at 10²¹ per cm³. Phonon drag and polarons are left out, and whether the crystal can be so doped or so heated isn't calculated.", "The remaining notes are on the crystal's structure and ground state.", "The gap in r²SCAN is typically 20 to 30% too narrow, by our tests."], "caution": "Some of these results are doubtful; see the notes after them.", "values": {"net_doping_per_cm3": [1e+18, 1e+19, 1e+20, 1e+21], "seebeck_coefficient_microvolt_per_K": {"300 K": [755, 557, 359, 169], "600 K": [823, 625, 427, 230], "900 K": [847, 648, 450, 250]}, "seebeck_coefficient_with_scattering_by_density_of_states_microvolt_per_K": {"300 K": [717, 519, 323, 146], "600 K": [820, 622, 424, 234], "900 K": [856, 658, 460, 263]}, "conductivity_over_relaxation_time_1e18_per_ohm_m_s": {"300 K": [0.012, 0.12, 1.2, 11], "600 K": [0.0097, 0.097, 0.97, 9.3], "900 K": [0.0084, 0.084, 0.83, 8.1]}, "fermi_level_below_the_valence_band_top_eV": {"300 K": [-0.17, -0.11, -0.05, 0.02], "600 K": [-0.39, -0.27, -0.15, -0.02], "900 K": [-0.63, -0.45, -0.27, -0.08]}, "conductivity_mass_in_electron_masses": {"300 K": [2.3, 2.3, 2.3, 2.6], "600 K": [2.9, 2.9, 2.9, 3.0], "900 K": [3.4, 3.4, 3.4, 3.5]}, "seebeck_mass_in_electron_masses": {"300 K": [7.6, 7.6, 7.6, 7.3], "600 K": [6.4, 6.4, 6.4, 6.2], "900 K": [5.1, 5.1, 5.1, 4.9]}, "highest_power_factor_over_relaxation_time_1e10_W_per_m_K2_s": {"300 K": 31, "600 K": 49, "900 K": 51}, "doping_at_that_power_factor_per_cm3": {"300 K": 1e+21, "600 K": 1e+21, "900 K": 1e+21}, "seebeck_coefficient_at_that_power_factor_microvolt_per_K": {"300 K": 172, "600 K": 230, "900 K": 250}, "gap_of_these_bands_eV": 4.06}, "structure": {"origin_choice": 2, "cell": {"a": 9.815}, "sites": [["Lu", "16c", 0, 0, 0], ["Ge", "16d", 0.5, 0.5, 0.5], ["O", "8a", 0.125, 0.125, 0.125], ["O", "48f", 0.4218, 0.125, 0.125]], "relaxed_in": "r²SCAN", "starting_structure": "a guess, made by putting other elements into another crystal's structure, and relaxing or resizing it with learned potentials"}, "ground_state": {"method": "r²SCAN", "program": "dft", "energy_above_hull_meV_per_atom": 0, "magnetic_order": "none"}, "notes_on_the_results": {"notes": ["The bands have a gap of 4.06 eV, against a gap of 4.11 eV without spin–orbit coupling.", "Within 0.3 eV of their top, the valence bands have maxima at a point near k = (0.64, 0.64, 0) (12 valleys) and at Γ (one valley, 0.21 eV lower). Here k is in the reciprocal axes of the conventional cell. Valleys with a barrier of under 15 meV between them count as one.", "The highest power factor is sought among the dopings of 10¹⁷ to 10²¹ per cm³ that give the coefficient the carriers' own sign, and leave the Fermi level within 0.5 eV of the gap. At 600 and 900 K it is still rising at one of those limits."]}, "run_times": {"this_property": ["r²SCAN+SOC single point with band energies, 3 runs (22 atoms, 4×4×4 k-mesh): from 19 s (bands at 16 k-points) to 76 s (bands at 91 k-points) on 16 vCPUs (Intel Xeon), summing to 1.9 min.", "BoltzTraP2, band interpolation and Boltzmann transport (22 atoms, 19 bands, 87 irreducible k-points): 6 s on 4 vCPUs (AMD EPYC).", "BoltzTraP2, band interpolation and search for valleys (22 atoms, 19 bands, 87 irreducible k-points): 3 s on 4 vCPUs (AMD EPYC).", "Together these used 31 vCPU-minutes."]}}